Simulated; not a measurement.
{"material": "amorphous La₀.₈Al₀.₂O₁.₅ on Ge", "family": "amorphous insulators on silicon, germanium and other cubic channels", "design": {"channel": "Ge", "host": "La", "guest": "Al", "share": 0.2, "nitrogen": 0}, "what": "one cell of amorphous La₀.₈Al₀.₂O₁.₅", "formula": "Al8La32O60", "method": "Quenched from the melt with the learned potential PET-MAD, which also gave the vibrations, and relaxed with its cell in r²SCAN (our DFT code). The gap with vibrations is from one snapshot, so its difference from the gap at rest is noisy. A gap is at Γ. It passes over one filled level for every 20 anions, and up to as many empty ones that are spread over fewer than ten atoms. The optical permittivity is from r²SCAN in VASP.", "check_against_measurements": {"summary": "This method failed its check, against internal photoemission from one group on 12 channels and photoemission from seven groups on silicon. Between channels, a change in the insulator's conduction edge over the channel's valence edge was 0.68 eV off (root mean square), where 0.5 was allowed and predicting no change gives 0.70. A change of insulator was 0.69 eV off for electrons, against 0.64, and 0.87 for holes, against 0.92. Without silica, both were about twice as far off as predicting no change. Against internal photoemission, the conduction edges of insulators other than silica lay 0.5 eV too low on silicon, on average, and 0.5 eV too high on germanium. Barriers for holes were 0.7 eV too high on average, and Al₂O₃'s and HfO₂'s on silicon 0.9 to 2.3 eV too high. Nine of the alloy channels weren't compared, SiGe among them. The channel's gap, which the barrier for electrons subtracts, is unchecked, as are the density, the permittivity and the bonds.", "properties": {}}, "caveats": ["By our own rule, a cell is partly crystallised if its cations' strongest Bragg peak is over half a perfect crystal's. Glassy ones have 0.15 to 0.4 of it, and some lie between.", "The hybrid's gaps of these glasses can miss those of real films by about 2 eV either way. Silica's is 9.9 eV against a measured 8.9 (Afanas'ev and Stesmans, 2000)."], "quench_ps": 13.8, "partly_crystallised": false, "density_g_cm3": 5.67, "optical_permittivity_zz": 4.004, "gap_ev": {"r2scan": 4.131, "hse06": 5.152, "dielectric_dependent_pbe0": 5.888, "dielectric_dependent_pbe0_with_vibrations": 5.699}, "cations": {"Al": {"anions_around": 4.125, "median_bond_angstrom": 1.766}, "La": {"anions_around": 6.469, "median_bond_angstrom": 2.479}}, "largest_force_left_ev_angstrom": 0.052, "structure_from_learned_potential": {"lattice_angstrom": [[11.823, 0.0, 0.0], [0.0, 11.823, 0.0], [0.0, 0.0, 11.823]], "sites_fractional": [["Al", 0.1023, 0.4112, 0.7327], ["O", 0.534, 0.4974, 0.0454], ["O", 0.696, 0.6344, 0.8241], ["La", 0.6352, 0.4316, 0.8472], ["La", 0.8689, 0.8807, 0.1205], ["La", 0.6038, 0.33, 0.1376], ["La", 0.0601, 0.6299, 0.8762], ["La", 0.592, 0.6793, 0.664], ["O", 0.9334, 0.6852, 0.0349], ["O", 0.442, 0.9991, 0.4914], ["O", 0.9098, 0.8647, 0.3187], ["La", 0.7179, 0.6469, 0.0243], ["O", 0.9766, 0.465, 0.4196], ["La", 0.1258, 0.3354, 0.191], ["O", 0.3175, 0.9033, 0.9547], ["La", 0.7246, 0.0779, 0.9674], ["La", 0.3485, 0.0656, 0.0971], ["O", 0.4833, 0.1322, 0.7337], ["Al", 0.4926, 0.1508, 0.8826], ["La", 0.3694, 0.2699, 0.3511], ["O", 0.3189, 0.6742, 0.3032], ["O", 0.2366, 0.9515, 0.7096], ["La", 0.9613, 0.1034, 0.7593], ["O", 0.7333, 0.8078, 0.6062], ["La", 0.3463, 0.5142, 0.6588], ["Al", 0.0246, 0.7862, 0.363], ["O", 0.5462, 0.783, 0.3677], ["O", 0.7333, 0.3434, 0.3111], ["La", 0.746, 0.7844, 0.4093], ["Al", 0.2062, 0.9313, 0.8571], ["Al", 0.5128, 0.2587, 0.6605], ["O", 0.7212, 0.842, 0.9687], ["La", 0.0609, 0.2915, 0.4963], ["O", 0.1474, 0.8626, 0.4021], ["Al", 0.0349, 0.6184, 0.1249], ["La", 0.3537, 0.5378, 0.9777], ["O", 0.1322, 0.0572, 0.8974], ["La", 0.1184, 0.0462, 0.304], ["O", 0.5304, 0.0246, 0.9547], ["O", 0.7194, 0.9981, 0.1724], ["La", 0.2048, 0.2651, 0.9055], ["O", 0.3644, 0.9238, 0.2457], ["O", 0.9217, 0.0046, 0.955], ["O", 0.7531, 0.4544, 0.0187], ["O", 0.1536, 0.9755, 0.1125], ["La", 0.1628, 0.5744, 0.4155], ["La", 0.3572, 0.8174, 0.4371], ["O", 0.3597, 0.1748, 0.9339], ["O", 0.6969, 0.9926, 0.4275], ["O", 0.2027, 0.1499, 0.4634], ["O", 0.0592, 0.6885, 0.253], ["O", 0.6519, 0.234, 0.6139], ["La", 0.6219, 0.4158, 0.4736], ["O", 0.8046, 0.2591, 0.8216], ["O", 0.4371, 0.6139, 0.8008], ["La", 0.8264, 0.835, 0.7853], ["La", 0.4952, 0.8348, 0.9081], ["O", 0.4287, 0.274, 0.5404], ["O", 0.8998, 0.2326, 0.6036], ["O", 0.0047, 0.2171, 0.3226], ["O", 0.2135, 0.3921, 0.3642], ["O", 0.48, 0.3738, 0.7454], ["O", 0.5303, 0.8549, 0.7204], ["O", 0.9604, 0.0496, 0.1688], ["O", 0.9956, 0.7016, 0.4808], ["O", 0.7199, 0.6614, 0.2225], ["La", 0.8419, 0.5004, 0.2881], ["O", 0.2135, 0.4683, 0.8193], ["La", 0.5027, 0.6219, 0.2468], ["Al", 0.0455, 0.0599, 0.0327], ["O", 0.9595, 0.692, 0.721], ["La", 0.8224, 0.148, 0.2729], ["O", 0.1173, 0.4748, 0.601], ["La", 0.2552, 0.7923, 0.1389], ["O", 0.5893, 0.2486, 0.9386], ["O", 0.2611, 0.3807, 0.0566], ["O", 0.4997, 0.5502, 0.5436], ["La", 0.3146, 0.0919, 0.6069], ["O", 0.7504, 0.5754, 0.4581], ["O", 0.9885, 0.4779, 0.1388], ["La", 0.6301, 0.0009, 0.6163], ["O", 0.9815, 0.4505, 0.8081], ["O", 0.4947, 0.1691, 0.2197], ["O", 0.7826, 0.2269, 0.0965], ["O", 0.1664, 0.6273, 0.0528], ["La", 0.8983, 0.3441, 0.9762], ["O", 0.7583, 0.0204, 0.7689], ["O", 0.7444, 0.4313, 0.6605], ["Al", 0.7813, 0.2852, 0.6741], ["O", 0.0527, 0.2179, 0.0303], ["O", 0.1239, 0.2638, 0.7164], ["La", 0.9014, 0.5518, 0.5945], ["O", 0.967, 0.9386, 0.678], ["O", 0.2439, 0.1767, 0.2222], ["O", 0.2614, 0.6802, 0.5574], ["La", 0.5557, 0.9886, 0.2978], ["O", 0.5033, 0.4242, 0.3028], ["O", 0.4271, 0.7091, 0.0733], ["La", 0.1027, 0.8121, 0.6318], ["O", 0.1314, 0.8025, 0.8424]]}, "structure_after_r2scan": {"lattice_angstrom": [[12.026, -0.141, 0.064], [-0.141, 11.785, -0.01], [0.064, -0.01, 11.617]], "sites_fractional": [["Al", 0.1102, 0.405, 0.7337], ["O", 0.5361, 0.4771, 0.012], ["O", 0.6856, 0.6262, 0.827], ["La", 0.6478, 0.4221, 0.8467], ["La", 0.8654, 0.8642, 0.1192], ["La", 0.6045, 0.3267, 0.1394], ["La", 0.0624, 0.6277, 0.874], ["La", 0.597, 0.6744, 0.6542], ["O", 0.9539, 0.6931, 0.034], ["O", 0.4383, 0.012, 0.4932], ["O", 0.9225, 0.8718, 0.3218], ["La", 0.6639, 0.6485, 0.0336], ["O", 0.9763, 0.466, 0.4057], ["La", 0.12, 0.3371, 0.1959], ["O", 0.3103, 0.8969, 0.9549], ["La", 0.7174, 0.0673, 0.9729], ["La", 0.3429, 0.0647, 0.0955], ["O", 0.4828, 0.1394, 0.7314], ["Al", 0.4909, 0.1479, 0.8827], ["La", 0.3644, 0.2676, 0.349], ["O", 0.3205, 0.6784, 0.3158], ["O", 0.2424, 0.9507, 0.7077], ["La", 0.9573, 0.1048, 0.7648], ["O", 0.7367, 0.8057, 0.6099], ["La", 0.3483, 0.5246, 0.6531], ["Al", 0.0317, 0.7898, 0.3621], ["O", 0.5471, 0.7933, 0.3926], ["O", 0.7323, 0.3456, 0.3152], ["La", 0.7547, 0.7982, 0.4094], ["Al", 0.203, 0.9301, 0.8565], ["Al", 0.5188, 0.2626, 0.6551], ["O", 0.7174, 0.8347, 0.9697], ["La", 0.059, 0.2912, 0.4957], ["O", 0.1514, 0.8664, 0.409], ["Al", 0.0473, 0.6223, 0.1232], ["La", 0.3566, 0.5333, 0.9765], ["O", 0.1316, 0.0547, 0.8995], ["La", 0.1117, 0.0435, 0.3032], ["O", 0.523, 0.0179, 0.948], ["O", 0.7162, 0.9898, 0.1758], ["La", 0.1992, 0.2618, 0.9102], ["O", 0.3689, 0.9249, 0.2472], ["O", 0.9193, 0.9956, 0.9514], ["O", 0.7559, 0.4665, 0.0647], ["O", 0.1494, 0.9698, 0.115], ["La", 0.1605, 0.5767, 0.4157], ["La", 0.3555, 0.8313, 0.459], ["O", 0.3589, 0.1776, 0.9291], ["O", 0.7022, 0.0009, 0.4278], ["O", 0.2027, 0.1542, 0.4627], ["O", 0.0733, 0.6951, 0.2519], ["O", 0.6554, 0.2319, 0.6097], ["La", 0.627, 0.4107, 0.4727], ["O", 0.8039, 0.2649, 0.8218], ["O", 0.4251, 0.6293, 0.7956], ["La", 0.8276, 0.8316, 0.7917], ["La", 0.4763, 0.8289, 0.8904], ["O", 0.4321, 0.2776, 0.5374], ["O", 0.9014, 0.2264, 0.6035], ["O", 0.0019, 0.2109, 0.3241], ["O", 0.2156, 0.3961, 0.3655], ["O", 0.507, 0.3948, 0.7214], ["O", 0.5223, 0.8469, 0.6985], ["O", 0.9556, 0.0437, 0.167], ["O", 0.9951, 0.7035, 0.478], ["O", 0.7372, 0.6897, 0.2188], ["La", 0.8362, 0.5099, 0.2706], ["O", 0.2285, 0.4594, 0.8105], ["La", 0.4976, 0.6211, 0.3026], ["Al", 0.0398, 0.0539, 0.0336], ["O", 0.9556, 0.6858, 0.7224], ["La", 0.8215, 0.1383, 0.2774], ["O", 0.1044, 0.4757, 0.6033], ["La", 0.2651, 0.788, 0.1458], ["O", 0.5918, 0.2407, 0.9382], ["O", 0.2539, 0.3818, 0.0577], ["O", 0.4939, 0.5648, 0.5117], ["La", 0.3081, 0.1071, 0.6143], ["O", 0.7435, 0.58, 0.45], ["O", 0.9962, 0.482, 0.1363], ["La", 0.628, 0.0014, 0.6174], ["O", 0.0029, 0.4305, 0.832], ["O", 0.489, 0.1653, 0.2173], ["O", 0.7771, 0.2207, 0.0998], ["O", 0.1779, 0.6275, 0.0502], ["La", 0.8922, 0.3473, 0.9892], ["O", 0.7547, 0.0175, 0.7711], ["O", 0.7566, 0.4276, 0.6502], ["Al", 0.7847, 0.2815, 0.6702], ["O", 0.0424, 0.2152, 0.0287], ["O", 0.1331, 0.2584, 0.7083], ["La", 0.901, 0.5525, 0.5822], ["O", 0.967, 0.9422, 0.6787], ["O", 0.2375, 0.1778, 0.2161], ["O", 0.2546, 0.6816, 0.5649], ["La", 0.5524, 0.9905, 0.3001], ["O", 0.506, 0.4199, 0.3003], ["O", 0.4471, 0.7023, 0.0701], ["La", 0.0976, 0.8145, 0.6323], ["O", 0.1264, 0.8036, 0.8372]]}, "run_times": ["r²SCAN and HSE06 on the channel's crystal in our DFT code (8 atoms): 44 s on 16 vCPUs (Intel Xeon).", "melt, quench and vibrations of the glass with PET-MAD, 6 runs (100 atoms): 1,351 to 2,062 s each on 4 vCPUs (AMD EPYC).", "r²SCAN relaxation of the glass in our DFT code, 6 runs (100 atoms): 191 to 629 s each on 16 vCPUs (AMD EPYC, Intel Xeon).", "levels of the glass in our DFT code, once with HSE06 and twice with dielectric-dependent PBE0, 6 runs (100 atoms): 270 to 634 s each on 16 vCPUs (AMD EPYC, Intel Xeon).", "melt and quench of the insulator on the channel with PET-MAD, 10 runs (219 atoms): 540 to 3,823 s each on 16 vCPUs (AMD EPYC, Intel Xeon).", "r²SCAN relaxation of the stack in our DFT code, 10 runs (219 atoms): 347 to 895 s each on 16 vCPUs (AMD EPYC, Intel Xeon)."]}